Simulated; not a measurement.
{"formula": "BaSrAuAl", "space_group": "R3m", "property": "relaxed structure and formation energy", "method": {"name": "r²SCAN+rVV10", "program": "our DFT code", "known_error": "On layered crystals in our tests, it missed measured formation enthalpies by 0.08 eV per atom and volumes by 1.9% on average. Its competing phases and elements may have used any of our builds. Put on one zero, their energies agreed within 0.13 meV per atom in nine of ten, but about one magnetic run in fifty ended in another state."}, "notes": ["A learned potential took the relaxation's first steps, and DFT finished it. No distortion of lower symmetry was looked for, except any that an order of spins or orbitals brings, so the crystal may be unstable against one.", "The values with spin–orbit coupling rest on a further run, with no atom moved and the spins started along c. All the others leave it out. In our tests on six compounds, our DFT code and VASP differed by 0.01 eV per atom on average in the coupling's effect on the formation energy.", "The hull is built from a list of measured and predicted phases of these elements, in the same method. Most of those were relaxed by a learned potential and then loosely by DFT, which in a few left the potential's cell as it was.", "In our tests the cohesive energies of 22 transition metals missed by 0.4 eV per atom on average, and a compound carries its elements' errors in proportion.", "The states at the Fermi level are averaged over about 0.1 eV.", "Our list of phases has no other structure of this formula, so none was compared.", "r²SCAN+rVV10 can give a metal moments that are too large, or that the real one lacks, and can choose the wrong order."], "caution": "Some of these results are doubtful; see the notes after them.", "values": {"formation_energy_eV_per_atom": -0.475, "energy_above_hull_meV_per_atom": 64, "cohesive_energy_eV_per_atom": 3.41, "band_gap_eV": 0.0, "states_at_fermi_level_per_eV_per_atom": 0.76, "unenhanced_sommerfeld_coefficient_mJ_per_K2_per_mol_of_atoms": 1.8, "density_g_per_cm3": 4.98, "volume_Å3_per_atom": 37.42, "magnetic_order": "ferromagnetic", "kind_of_order_is_decided_in_this_method": false, "net_moment_μB_per_formula_unit": 0.56, "formation_energy_with_spin_orbit_eV_per_atom": -0.493, "band_gap_with_spin_orbit_eV": 0.0, "states_at_fermi_level_with_spin_orbit_per_eV_per_atom": 0.77, "dimensions_of_bonding": 2, "is_polar": true, "nearest_neighbours_Å": {"Au–Al": 2.61, "Sr–Au": 3.32, "Ba–Al": 3.47}, "neighbours": {"Ba": "3 Al at 3.47 Å and 3 Au at 3.49 Å", "Sr": "3 Au at 3.32 Å and 3 Al at 3.34 Å", "Au": "3 Al at 2.61 Å, 3 Sr at 3.32 Å and 3 Ba at 3.49 Å", "Al": "3 Au at 2.61 Å, 3 Sr at 3.34 Å and 3 Ba at 3.47 Å"}, "lowest_mixture_of_other_formulas": [{"formula": "Ba4Al5", "space_group": "P6_3/mmc", "share_of_atoms": 0.375, "formation_energy_eV_per_atom": -0.304, "structure_is_from": "the Materials Project"}, {"formula": "Sr3Au2", "space_group": "R-3", "share_of_atoms": 0.312, "formation_energy_eV_per_atom": -0.659, "structure_is_from": "the Materials Project"}, {"formula": "Ba2Sr3Au4", "space_group": "P2_1/c", "share_of_atoms": 0.188, "formation_energy_eV_per_atom": -0.716, "structure_is_from": "Alexandria"}, {"formula": "BaAuAl", "space_group": "P2_13", "share_of_atoms": 0.125, "formation_energy_eV_per_atom": -0.677, "structure_is_from": "OQMD"}], "energy_above_that_mixture_meV_per_atom": 64}, "structure": {"cell": {"a": 4.526, "c": 25.309}, "sites": [["Ba", "3a", 0, 0, 0], ["Sr", "3a", 0, 0, 0.1723], ["Au", "3a", 0, 0, 0.4249], ["Al", "3a", 0, 0, 0.7567]], "relaxed_in": "r²SCAN+rVV10", "before_relaxation": {"source": "a calculated one from the Alexandria database", "space_group": "R3m", "cell": {"a": 4.623, "c": 24.867}, "sites": [["Ba", "3a", 0, 0, 0], ["Sr", "3a", 0, 0, 0.1709], ["Au", "3a", 0, 0, 0.4245], ["Al", "3a", 0, 0, 0.7563]]}}, "notes_on_the_results": {"notes": ["The strongest bonds, judged by their lengths, form layers, and the shortest contact between those is Ba–Sr at 4.84 Å.", "The formation energy is relative to bcc Ba, fcc Sr (ferromagnetic in r²SCAN+rVV10, unlike the real metal; the moments lower that metal by about 8 meV per Sr atom), fcc Au and fcc Al.", "The magnetic order is undecided, since no order with opposed spins was tried."]}, "run_times": {"relaxation_and_ground_state": ["The learned potential PET-MAD, first guess at the structure, which DFT may not use (4 atoms): 13 s on 4 vCPUs (AMD EPYC).", "Our DFT code, r²SCAN+rVV10 single point, 4 runs (4 atoms): from 11 s (256 k-points, light settings) to 31 s (256 k-points, spin-polarised, light settings) on 4 vCPUs (Intel Xeon), summing to 90 s.", "Our DFT code, r²SCAN+rVV10 relaxation, 3 runs (4 atoms): from 14 s (1,728 k-points, 6 steps) to 48 s (1,728 k-points, spin-polarised, 4 steps) on 16 vCPUs (AMD EPYC), summing to 81 s.", "Our DFT code, r²SCAN+rVV10 single point with band energies (4 atoms, 1,728 k-points, bands at 156 k-points, spin-polarised): 25 s on 16 vCPUs (AMD EPYC).", "Our DFT code, r²SCAN+rVV10 single point with density of states (4 atoms, 1,323 k-points, spin-polarised): 23 s on 16 vCPUs (AMD EPYC).", "Our DFT code, r²SCAN+rVV10+SOC single point with density of states (4 atoms, 1,323 k-points): 62 s on 16 vCPUs (AMD EPYC).", "Together these used 58 vCPU-minutes."]}}